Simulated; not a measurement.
{"formula": "Rb4U3SnS12", "space_group": "Im-3m", "property": "Mössbauer parameters", "of": {"nucleus": "119Sn"}, "method": {"name": "r²SCAN+rVV10", "program": "dft", "known_error": "In our tests its isomer shifts missed 27 measured ones by 0.12 mm/s on average, and its splittings were typically a quarter off, and too large for tin(II)."}, "notes": ["The parameters are for atoms at rest. Velocities are for the γ ray of 23.87 keV.", "The isomer shift is against CaSnO₃ or SnO₂, from the density at the nucleus by a straight line that is fitted to the measured shifts of 27 sites. How well it ranks similar crystals hasn't been tested.", "The values leave out spin–orbit coupling.", "The remaining notes are on the crystal's structure and ground state.", "The ground state's two gaps alone don't show whether spin–orbit coupling has inverted the bands.", "With spin–orbit coupling a gap in r²SCAN+rVV10 is usually too narrow, unless the bands are inverted, so it needn't be nearer the real one than the gap without."], "caution": "The crystal's structure or ground state is in some doubt; see the notes after the results.", "values": {"sites": {"Sn": {"isomer_shift_mm_per_s": 3.06, "quadrupole_splitting_mm_per_s": 0}}}, "structure": {"cell": {"a": 10.31}, "sites": [["Rb", "8c", 0.25, 0.25, 0.25], ["U", "6b", 0, 0.5, 0.5], ["Sn", "2a", 0, 0, 0], ["S", "12d", 0.25, 0, 0.5], ["S", "12e", 0.2615, 0, 0]], "relaxed_in": "r²SCAN+rVV10", "starting_structure": "a calculated one from the Alexandria database"}, "ground_state": {"method": "r²SCAN+rVV10", "program": "dft", "energy_above_hull_meV_per_atom": 84, "magnetic_order": "none"}, "notes_on_the_results": {"notes": ["By Löwdin's projections, Sn's valence shell holds 1.59 s and 1.79 p electrons. These counts move charge from anions to cations, so they compare only between sites with like neighbours, and to about 0.03 electron. In a few test crystals an s electron was worth about +3.6 mm/s of shift, and a p electron −0.4.", "The remaining notes are on the crystal's structure and ground state.", "In r²SCAN+rVV10, a gap as narrow as this crystal's is often half the real one, or less."]}, "run_times": {"this_property": ["r²SCAN+rVV10 single point with electric field gradients (20 atoms, 5×5×5 k-mesh): 1.7 min on 4 vCPUs (Intel Xeon).", "r²SCAN+rVV10 single point (20 atoms, 5×5×5 k-mesh): 1.8 min on 4 vCPUs (Intel Xeon).", "Together these used 14 vCPU-minutes."]}}